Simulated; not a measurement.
{"formula": "Ti6TaPt5", "space_group": "P2/m", "property": "magnetic ground state among collinear orders", "method": {"name": "r²SCAN", "program": "dft", "known_error": "On metals with no moment on V to Ni or in an f shell in our tests, it told rightly whether a magnet has a net moment or is an antiferromagnet in 4 of 7, gave moments to 7 of 18 that have no magnetic order, and made weak magnets' moments several times too large. Its competing phases and elements may have used any of our builds. Put on one zero, their energies agreed within 0.13 meV per atom in nine of ten, but about one magnetic run in fifty ended in another state."}, "notes": ["The moments are spins alone, and a site's is that within a sphere whose radius is about 0.4 of its atom's shortest bond.", "A label such as Ti2 counts that element's sites, in the structure's order.", "The values with spin–orbit coupling rest on a further run, with no atom moved and the spins started along c. All the others leave it out.", "r²SCAN can give a metal moments that are too large, or that the real one lacks, and can choose the wrong order."], "caution": "Some of these results are doubtful; see the notes after them.", "values": {"magnetic_order": "antiferromagnetic", "kind_of_order_is_decided_in_this_method": true, "net_moment_μB_per_formula_unit": 0.0, "site_moments_μB": {"Ti2": [0.42, -0.42], "Ta": [0.14, -0.14]}, "with_spin_orbit": {"sizes_of_spin_moments_μB": {"Ti": {"from": 0.0, "to": 0.41}}}, "without_it_on_the_same_k_points": {"sizes_of_spin_moments_μB": {"Ti": {"from": 0.0, "to": 0.42}}}, "list_of_orders": [{"order": "the ground state's order (spins opposed in none of the Ti2–Ti2 pairs at 3.05 Å, none at 3.15 Å and all at 3.56 Å)", "energy_meV_per_magnetic_atom": -8.4}, {"order": "spins opposed in none of the Ti2–Ti2 pairs at 3.05 Å, all at 3.15 Å and all at 3.56 Å", "energy_meV_per_magnetic_atom": -6.2}, {"order": "spins opposed in all of the Ta–Ti2 pairs at 2.77 Å, none of the Ti2–Ti2 pairs at 3.05 Å, all at 3.15 Å and none at 3.56 Å", "energy_meV_per_magnetic_atom": -2.3}, {"order": "parallel spins", "energy_meV_per_magnetic_atom": 0}]}, "structure": {"cell": {"a": 4.576, "b": 6.194, "c": 6.892, "beta": 103.65}, "sites": [["Ti", "2i", 0, 0.2507, 0], ["Ti", "4o", 0.3699, 0.246, 0.6556], ["Ta", "1d", 0.5, 0, 0], ["Pt", "1e", 0.5, 0.5, 0], ["Pt", "2m", 0.1096, 0, 0.3198], ["Pt", "2n", 0.1038, 0.5, 0.317]], "relaxed_in": "r²SCAN", "starting_structure": "a calculated one from the Alexandria database"}, "ground_state": {"method": "r²SCAN", "program": "dft", "energy_above_hull_meV_per_atom": 79}, "notes_on_the_results": {"notes": ["By their coarse meshes of k-points, the list's energies can be several meV off.", "Spins are parallel out to 3.15 Å, and opposed in all of the Ti2–Ti2 pairs at 3.55 Å and in none at 4.06 Å. The spins form (100) layers 1.2 to 3.3 Å apart, two up and two down.", "This is the lowest state found from 23 collinear starts. The list's distances and energies, per magnetic atom, are from rougher runs with fewer k-points, on the structure relaxed from parallel spins. With the two compared states relaxed and with the full k-points, this state lies 8.7 meV per magnetic atom below parallel spins. The list leaves out further states, from +0.2 up. The atoms that count as magnetic here are 2/3 of the Ti."]}}